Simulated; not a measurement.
{"formula": "Sr3CaFe4O12", "space_group": "Amm2", "property": "electric field gradients and quadrupole couplings", "method": {"name": "r²SCAN+U (U = 2.5 eV on Fe)", "program": "dft", "known_error": "In our tests on 74 crystals, none a known magnet or with a U, 83 quadrupole couplings lay typically 10% from the measured ones, but small ones can be far off, and in four salts with nearly degenerate d orbitals Fe's Mössbauer splittings were mostly 1.6 to 3 times too large."}, "notes": ["The gradients are for atoms at rest. Vzz is the tensor's principal value of largest size. A coupling is the size of eQVzz/h, for the isotope's tabulated quadrupole moment Q (Stone, IAEA, INDC(NDS)-0833, 2021). A site's number counts its element's sites in the structure's order.", "The gradients are those of the magnetic state, whose order, uneven filling of the orbitals or slight distortion can give a site a gradient or an asymmetry that the structure's symmetry forbids. Where it makes a site's atoms differ, the largest is given. An NQR line leaves out the hyperfine field of that order, which would split it.", "The remaining notes are on the crystal's structure and ground state.", "r²SCAN+U can choose the wrong magnetic order, or give one to a crystal that really has none."], "caution": "Some of these results are doubtful; see the notes after them.", "values": {"sites": {"Sr1": {"Vzz_1e21_V_per_m2": -1.82, "asymmetry": 0.55, "isotope": "87Sr", "quadrupole_coupling_size_MHz": 13.4, "highest_NQR_line_MHz": 2.18}, "Sr2": {"Vzz_1e21_V_per_m2": 1.09, "asymmetry": 0.51, "isotope": "87Sr", "quadrupole_coupling_size_MHz": 8.04, "highest_NQR_line_MHz": 1.31}, "Sr3": {"Vzz_1e21_V_per_m2": 0.88, "asymmetry": 0.97, "isotope": "87Sr", "quadrupole_coupling_size_MHz": 6.47, "highest_NQR_line_MHz": 0.992}, "Ca": {"Vzz_1e21_V_per_m2": -1.11, "asymmetry": 0.25, "isotope": "43Ca", "quadrupole_coupling_size_MHz": 1.1, "highest_NQR_line_MHz": 0.233}, "Fe": {"Vzz_1e21_V_per_m2": 0.41, "asymmetry": 0.61}, "O1": {"Vzz_1e21_V_per_m2": 12.7, "asymmetry": 0.03, "Vzz_axis": "along b (towards a neighbouring Fe)", "isotope": "17O", "quadrupole_coupling_size_MHz": 7.84, "highest_NQR_line_MHz": 2.35}, "O2": {"Vzz_1e21_V_per_m2": 12.3, "asymmetry": 0.1, "Vzz_axis": "along b (towards a neighbouring Fe)", "isotope": "17O", "quadrupole_coupling_size_MHz": 7.58, "highest_NQR_line_MHz": 2.27}, "O3": {"Vzz_1e21_V_per_m2": 12.2, "asymmetry": 0.03, "Vzz_axis": "along a (towards a neighbouring Fe)", "isotope": "17O", "quadrupole_coupling_size_MHz": 7.57, "highest_NQR_line_MHz": 2.27}, "O4": {"Vzz_1e21_V_per_m2": 12.5, "asymmetry": 0.08, "Vzz_axis": "along a (towards a neighbouring Fe)", "isotope": "17O", "quadrupole_coupling_size_MHz": 7.73, "highest_NQR_line_MHz": 2.32}, "O5": {"Vzz_1e21_V_per_m2": 12.7, "asymmetry": 0.04, "Vzz_axis": "along c (towards a neighbouring Fe)", "isotope": "17O", "quadrupole_coupling_size_MHz": 7.85, "highest_NQR_line_MHz": 2.35}}}, "structure": {"cell": {"a": 7.654, "b": 7.646, "c": 7.694}, "sites": [["Sr", "2a", 0, 0, 0], ["Sr", "2a", 0, 0, 0.4981], ["Sr", "2b", 0.5, 0, 0.502], ["Ca", "2b", 0.5, 0, 0.0062], ["Fe", "8f", 0.2518, 0.25, 0.2509], ["O", "4c", 0.2309, 0, 0.2467], ["O", "4c", 0.2777, 0, 0.7614], ["O", "4d", 0, 0.2295, 0.75], ["O", "4e", 0.5, 0.2232, 0.2442], ["O", "8f", 0.2529, 0.2466, 0.5007]], "relaxed_in": "r²SCAN+U (U = 2.5 eV on Fe)", "starting_structure": "a calculated one from the Materials Project"}, "ground_state": {"method": "r²SCAN+U", "program": "dft", "energy_above_hull_meV_per_atom": 12, "magnetic_order": "ferromagnetic"}, "notes_on_the_results": {"notes": ["By Löwdin's projections, O1's p orbital along the axis of Vzz holds 1.48 electrons, and the two across it 1.76 each on average; O4's p orbital along the axis of Vzz holds 1.48 electrons, and the two across it 1.76 each on average; O5's p orbital along the axis of Vzz holds 1.48 electrons, and the two across it 1.76 each on average. These counts move charge from anions to cations, so they compare only between sites with like neighbours, and to about 0.03 electron. In our tests such counts followed large changes of a gradient, but not always those of about 10%.", "At Sr1, Sr2, Sr3, Ca and Fe, a coarser mesh of k-points may change the gradient by up to a quarter, or by 0.04 × 10²¹ V/m² where it is small.", "Where the asymmetry is near 1, Vzz's sign and axis say little.", "The remaining notes are on the crystal's structure and ground state.", "The crystal's relaxation began in space group Pm with 20 atoms in the primitive cell, and ended within 0.03 Å of the higher symmetry of space group Amm2.", "The electrons with a U may settle in several states, and this is the lowest that a search found in this cell.", "The crystal comes out as a metal with its U, which suits insulators: a U favours moments, and an order of charges or orbitals that would open a gap can be missed."]}, "run_times": {"this_property": ["r²SCAN+U single point with electric field gradients, 2 runs (20 atoms, spin-polarised): 2.1 min (392 k-points) and 3.4 min (810 k-points) on 16 vCPUs (AMD EPYC).", "r²SCAN+U single point (20 atoms, 392 k-points, spin-polarised): 2.2 min on 16 vCPUs (AMD EPYC).", "Together these used 2.1 vCPU-hours."]}}